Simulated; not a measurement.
{"formula": "InSe", "space_group": "R3m", "property": "a dopant's or impurity's charge states, levels and formation energy", "of": {"defect": "interstitial Al"}, "series": ["Guests between the atoms in InSe (R3m)", "Al between the atoms in different crystals"], "results": {"r²SCAN+rVV10": {"method": {"name": "r²SCAN+rVV10 supercell at one k-point, searched from several starting structures in PBEsol, corrected for its size, and set against HSE06's band edges, with the energies of the states that are stable or nearly so from a larger supercell of 128 atoms at four k-points", "program": "VASP 6.6.1 for the supercells and the alignment of the band edges, and our DFT code for the host's permittivities, gap in HSE06 and competing phases, with our own scripts for the search, the relaxations and the size correction", "known_error": "As it's run here, against 10 measured levels of interstitials (all in Si or Ge), this method was 0.08 eV off on average, or 7% of the gap (18% at worst), where guessing mid-gap is 27% off. Any that it didn't find in the gap (2) count as at its edge. That passed our mark. The tests of the method as it's run here weren't blind: the calculation, and our rules for which values count, were refined after results on those cases had been seen, though nothing was fitted to them. Formation energies were checked only for 8 interstitial 3d metals in Si, and were 0.43 eV (16%) from measured ones on average, and mostly too low.", "formation_energies": "They are VASP's, all lowered by 0.03 eV, which is our DFT code's difference from it on single points at a charge of +1, each with its own elements. That is because VASP's PAW files here are lighter."}, "values": {"host_band_gap_in_HSE06_eV": 1.16, "stable_charges": [1, 0], "further_charges_may_be_stable": true, "transition_levels": [{"charges": "+1/0", "rests_on": "a hydrogen-like model with r²SCAN's band mass", "above_valence_band_eV": 1.14, "below_conduction_band_eV": 0.02, "kind": "shallow donor"}], "formation_energy_with_fermi_level_at_valence_band_top_eV": {"+3": 0.81, "+2": 0.81, "+1": 0.74, "0": 1.87}, "formation_energy_with_fermi_level_in_mid_gap_eV": 1.31, "growth_for_these_energies": {"favours_the_defect": "most", "chemical_potentials_from_elements_at_0_K_eV": {"Al": -0.72}, "in_equilibrium_with": ["elemental In", "solid InAlSe₂ from OQMD"]}}, "bader_charges": {"method": "Bader's partition of r²SCAN+rVV10's density in our DFT code, on VASP's structures and spins, in units of e. They are usually much smaller than formal charges.", "by_the_cell's_charge": {"+1": {"guest": 1.98, "nearest_neighbours": [{"element": "In", "count": 1, "mean_charge": 0.37, "in_the_perfect_crystal": 0.77}, {"element": "Se", "count": 3, "mean_charge": -1.06, "in_the_perfect_crystal": -0.77}]}}}, "second_code": {"method": "Our DFT code repeated the stable states in r²SCAN+rVV10 as single points on VASP's structures and spins, with its own PAW files and its own energies of the elements. It then searched each for a lower electronic state, with the spin free and the atoms held. The structures, the band edges, any change in a larger supercell and any hydrogen-like estimate are taken from the first calculation, so those aren't checked.", "formation_energy_from_the_elements_in_mid_gap": {"VASP_eV": 0.62, "dft_eV": 0.59, "difference_as_percent": -4.2}, "search_by_charge": {"+1": "It found no state more than 0.05 eV lower."}}}, "HSE06": {"method": {"name": "HSE06 supercell at one k-point, with the atoms relaxed from where r²SCAN+rVV10 left them after a search in PBEsol, and corrected for its size, with r²SCAN+rVV10's changes of energy in a larger supercell of 128 atoms at four k-points", "program": "Our DFT code, after the semilocal runs in VASP 6.6.1, with our own scripts for the search, the relaxations and the size correction", "known_error": "As it's run here, against 9 measured levels of interstitials (all in Si or Ge), this method was 0.13 eV off on average, or 12% of the gap (28% at worst), where guessing mid-gap is 26% off. Any that it didn't find in the gap (2) count as at its edge. That missed our pass mark, since it lacked over a fifth of the levels. It gave no value for 1 more. The tests of the method as it's run here weren't blind: the calculation, and our rules for which values count, were refined after results on those cases had been seen, though nothing was fitted to them."}, "values": {"host_band_gap_eV": 1.15, "stable_charges": [1, 0], "further_charges_may_be_stable": true, "transition_levels": [{"charges": "+1/0", "rests_on": "a hydrogen-like model with r²SCAN's band mass", "above_valence_band_eV": 1.13, "below_conduction_band_eV": 0.02, "kind": "shallow donor"}]}}, "DD-RSH-CAM": {"method": {"name": "DD-RSH-CAM supercell at one k-point, with the atoms relaxed from where r²SCAN+rVV10 left them after a search in PBEsol, and corrected for its size, with r²SCAN+rVV10's changes of energy in a larger supercell of 128 atoms at four k-points", "program": "Our DFT code, after the semilocal runs in VASP 6.6.1, with our own scripts for the search, the relaxations and the size correction", "known_error": "As it's run here, against 9 measured levels of interstitials (all in Si or Ge), this method was 0.23 eV off on average, or 20% of the gap (54% at worst), and mostly too high, where guessing mid-gap is 26% off. Any that it didn't find in the gap (2) count as at its edge. That missed our pass mark, since it lacked over a fifth of the levels. It gave no value for 1 more. The tests of the method as it's run here weren't blind: the calculation, and our rules for which values count, were refined after results on those cases had been seen, though nothing was fitted to them."}, "values": {"host_band_gap_eV": 1.45, "stable_charges": [1, 0], "further_charges_may_be_stable": true, "transition_levels": [{"charges": "+1/0", "rests_on": "a hydrogen-like model with r²SCAN's band mass", "above_valence_band_eV": 1.43, "below_conduction_band_eV": 0.02, "kind": "shallow donor"}]}}}, "formation_energy_from_the_elements_in_mid_gap": {"about": "The guest comes from its element at 0 K, and any atom that it replaces returns to its own, so no compound limits their chemical potentials. The Fermi level is in the middle of HSE06's gap, and each method has its own lowest charge there. The elements have r²SCAN's structures and magnetic orders in each method, but for weak moments and moves worth under 0.05 eV, and any change that r²SCAN found in a larger supercell is added in each. Unless it's noted otherwise, the r²SCAN and rev-vdW-DF2 values are VASP's, shifted by our DFT code's difference from it on single points in r²SCAN. The HSE06 value comes from the same code and supercells as its levels, with no dispersion forces. The rev-vdW-DF2 value comes from single points in VASP on r²SCAN's structures and spins, at each charge within 0.5 eV of the lowest in r²SCAN. HSE06's and rev-vdW-DF2's formation energies haven't been checked against measurements.", "r²SCAN+rVV10": {"program": "VASP, shifted towards our DFT code", "charge": 1, "energy_eV": 0.59}, "HSE06": {"program": "our DFT code", "charge": 1, "energy_eV": 0.6, "by_charge_with_fermi_level_at_valence_band_top_eV": {"+1": 0.03}}, "rev-vdW-DF2": {"program": "VASP, shifted towards our DFT code", "charge": 1, "energy_eV": 0.32}, "agreement": {"on_the_sign": "they agree", "spread_eV": 0.28, "spread_as_percent_of_the_mean_size": 56}}, "explaining_quantities": {"about": "These are for the first supercell, and the charges that came out stable, except those whose energy is only an estimate. Each functional relaxes from the last one's structure, and stops once it's predicted to gain under 8 meV more (16 in r²SCAN, after its first step), so distances may be a few hundredths of an Å off its own minimum, or still the last one's. One k-point can split bonds that should be equal, by as much as 6% for a soft centre in a narrow gap, and so a splitting of that size doesn't show a real distortion. A guest's move off its site may be false too. Orbitals are Kohn–Sham ones at the supercell's one k-point, which misses the band edges, and count from that functional's own valence-band top with no correction for the cell's charge, so they aren't transition levels. The nearest atoms needn't all be bonded.", "host_band_edges_on_r²SCAN+rVV10's_structure_with_the_mean_potentials_aligned": {"r²SCAN+rVV10": {"valence_band_top_eV": 0.0, "conduction_band_bottom_eV": 0.79}, "HSE06": {"valence_band_top_eV": -0.2, "conduction_band_bottom_eV": 0.96}}, "host_static_permittivity_in_r²SCAN_principal_values": [7.6, 10.7, 10.7], "r²SCAN+rVV10": {"moments_and_shares": "within VASP's atomic spheres", "by_charge": {"+1": {"no_atom_moved_in_this_functional": true, "nearest_atoms_Å": {"Se": [2.42, 2.45, 2.46], "In": [2.69]}, "largest_move_of_a_host_atom_Å": 3.57, "the_cell's_moment_μB": 0, "highest_filled_orbital": {"eV": 0.21, "percent_on_the_guest": 0}, "lowest_empty_orbital": {"eV": 1.6, "percent_on_the_guest": 0}}}}, "HSE06": {"moments_and_shares": "Hirshfeld's and Voronoi's, in our DFT code", "by_charge": {"+2": {"is_settled": false, "nearest_atoms_Å": {"Se": [2.41, 2.45, 2.45], "In": [2.67]}, "largest_move_of_a_host_atom_Å": 3.6, "the_cell's_moment_μB": 1, "moment_on_the_guest_μB": 0.0, "highest_filled_orbital": {"eV": 0.15, "percent_on_the_guest": 0}, "lowest_empty_orbital": {"eV": 0.69, "percent_on_the_guest": 0}}, "+1": {"nearest_atoms_Å": {"Se": [2.41, 2.44, 2.45], "In": [2.67]}, "largest_move_of_a_host_atom_Å": 3.56, "the_cell's_moment_μB": 0, "highest_filled_orbital": {"eV": 0.21, "percent_on_the_guest": 0}, "lowest_empty_orbital": {"eV": 2.03, "percent_on_the_guest": 1}}}}, "DD-RSH-CAM": {"moments_and_shares": "Hirshfeld's and Voronoi's, in our DFT code", "by_charge": {"+2": {"is_settled": false, "nearest_atoms_Å": {"Se": [2.41, 2.44, 2.45], "In": [2.68]}, "largest_move_of_a_host_atom_Å": 3.6, "the_cell's_moment_μB": 1, "moment_on_the_guest_μB": 0.0, "highest_filled_orbital": {"percent_on_the_guest": 0}, "lowest_empty_orbital": {"eV": 1.0, "percent_on_the_guest": 0}}, "+1": {"nearest_atoms_Å": {"Se": [2.41, 2.44, 2.45], "In": [2.68]}, "largest_move_of_a_host_atom_Å": 3.55, "the_cell's_moment_μB": 0, "highest_filled_orbital": {"eV": 0.26, "percent_on_the_guest": 0}, "lowest_empty_orbital": {"eV": 2.29, "percent_on_the_guest": 1}}}}}, "structure": {"host": {"relaxed_in": "r²SCAN+rVV10", "relaxed_by": "our DFT code", "cell": {"a": 4.019, "c": 25.252}, "sites": [["In", "3a", 0, 0, 0], ["In", "3a", 0, 0, 0.1103], ["Se", "3a", 0, 0, 0.2832], ["Se", "3a", 0, 0, 0.4938]], "starting_structure": "a calculated one from the Materials Project"}, "defect_in_r²SCAN+rVV10": {"supercell_vectors_Å": [[-8.038, 2.32, -8.417], [-2.01, -8.122, -8.417], [-10.048, 1.16, 8.417]], "the_16_nearest_atoms_from_the_guest_by_charge_Å": {"+1": [["Se", -1.8, -1.05, 1.24], ["Se", -0.04, 2.26, 0.94], ["Se", 1.96, -1.08, 1.02], ["In", 0.01, 0.0, -2.69], ["In", 1.99, 1.23, 2.76], ["In", -3.93, 0.06, 0.07], ["In", -1.96, -3.44, 0.07], ["In", 2.05, 3.55, -0.19], ["In", 4.1, 0.02, -0.17], ["In", 2.05, -3.56, 0.0], ["In", -2.12, 3.61, -0.06], ["Se", -1.97, -1.15, -4.05], ["Se", -0.03, 2.3, -4.07], ["Se", 1.98, -1.15, -4.09], ["Se", 0.08, 0.03, 4.7], ["Se", -3.9, 2.33, 1.42]]}}}, "notes": {"on all the methods": ["Charges from +3 to +1 were calculated, in a supercell of 48 atoms whose images lie 11.9 Å apart. There, at one mean-value k-point, away from Γ, VASP relaxed 57 defect structures with PBEsol, and then, with r²SCAN+rVV10, the best at each charge that the defect held. A relaxation stops, often at its first step in the second functional, once it is predicted to gain under 4 meV more in the first or 8 meV in the second (16 after its first step), and that gain is counted. One that runs out of steps may have up to 50 meV left. The size correction (after Kumagai and Oba) uses a static permittivity of 7.6 to 10.7 by axis. Of the structures in PBEsol, 36 began from random places, at charges of +3, +2 and +1, and four of these came to no usable end. Where PBEsol left other forms near the best there, the lowest few were relaxed in r²SCAN+rVV10 too. Last, two in PBEsol began from the best structure of a nearby charge. That stage, with its finds carried to nearby charges, lowered the first supercell's own state by 0.31 eV at +2 and 0.76 eV at +1.", "Only its likeliest places and some random ones were calculated, so a lower one may have been missed.", "A guest that takes a host atom's site, and leaves that atom between the others, can count as this defect too, but the search often misses such forms. The values aren't compared with those of the two as separate defects, which may cost less.", "Only the nearest neighbours are listed, so longer bonds may be left out.", "Every value leaves out spin–orbit coupling, which in r²SCAN+rVV10 narrows the host's gap by 0.02 eV (3%).", "The host was relaxed with its symmetry kept. On a coarser k-mesh that both codes took, VASP's gap with the supercell's PAW files differs from our DFT code's in HSE06 by −0.017 eV (−1.5%), and in DD-RSH-CAM by −0.008 eV (−0.5%).", "DD-RSH-CAM's share of exact exchange comes from the electronic permittivity in r²SCAN, and wasn't made self-consistent. Fitted to the screening in the random-phase approximation on r²SCAN's bands, its inverse range is 1.18 Å⁻¹.", "The search can still miss a lower structure. In 91 settled defects of a random sample, twelve further random starting structures at each charge that they held lowered the least energy at some Fermi level by over 0.1 eV in 11, in r²SCAN's first supercell. The median of those falls was 0.4 eV (17% of the gap), and the largest 1.9 eV. Counting unstable charges too, 27 of 424 states fell by over 0.1 eV. This record's values include no such further random structures.", "At a charge of +2, the stage with random starts replaced the search's earlier state, for a gain of under 0.5 eV. That earlier state didn't go on to any larger supercell or hybrid, where it could be the lower. ", "To scale any error here, 0.1 eV is 8.7% of this crystal's gap in HSE06. The tests and other runs of ours that the methods' notes cite mostly used earlier builds of the programs."], "on r²SCAN+rVV10": ["Aligned by the mean electrostatic potential, HSE06's valence-band top lies 0.20 eV below r²SCAN+rVV10's, and its conduction-band bottom 0.17 eV above r²SCAN+rVV10's, whose gap is 0.79 eV with the supercell's settings. Unless it is said below, a deep level stays put while those edges move, so its depth changes by that edge's shift.", "With r²SCAN+rVV10, VASP also relaxed the states that are stable or nearly so in a larger supercell, of 128 atoms whose images lie 16.1 Å apart, and corrected them likewise. That changed their energies by +0.07 eV at +3, +0.02 eV at +2 and +0.07 eV at +1. In that cell they and the perfect crystal were last relaxed with four k-points in place of one, which by itself changed their energies by up to 0.01 eV, except that a state with a trapped or a widely spread carrier kept one, and takes that change from a state without it. The results include those changes, while the structures are the first cell's. Any other charge takes the change of the nearest one that was repeated. Counting from the valence-band top, the first cell alone gave (+1/0) shallow, about 0.019 eV from the conduction-band bottom by a hydrogen-like model.", "The level (+1/0) is shallow: no supercell had that charge, and a hydrogen-like model with a calculated band mass of 0.13 free-electron masses binds it by roughly 0.019 eV.", "At a charge of +1, it has 3 Se at 2.42 to 2.46 Å and 1 In at 2.69 Å, and one In atom has moved 3.6 Å away from it.", "At a charge of +3 it or the atoms near it can rearrange, but the best such structure that was found misses being stable by 0.08 eV where it comes nearest: it has 4 Se at 2.39 to 2.43 Å.", "From its element at 0 K, whatever else that would form, it costs 0.72 eV less.", "No run was made at a charge of 0, so a deeper state there isn't ruled out. No run was made at a negative charge, since the search stops where PBEsol shows no level of the defect's own for more electrons, so such a state isn't ruled out.", "At a charge of +2, where it isn't stable, the last carriers may be the band's own, which only so small a cell holds near the defect. The size correction reaches 1.7 eV in the first supercell, so the energy at a charge of +3 is less sure.", "The chemical potentials rest on energies at 0 K in r²SCAN+rVV10, by our DFT code, of the elements, the host and any competing phases, each relaxed within its symmetry and searched for lower magnetic states in small cells. Those phases were picked from lists of known and predicted crystals by earlier calculations and learned potentials' estimates, so one may have been missed. Unmeasured cells that seem to be only the host with a little of the guest weren't counted.", "The potentials depend on a compound of which our lists have no measured structure. If it isn't really so stable, the defect would usually cost less.", "At a charge of +1 it has in effect taken one In's site in the first supercell, so the atom without a site is the host's."], "on HSE06": ["Our DFT code then relaxed the perfect cell and three of the defect's structures in HSE06, on the same lattice but without dispersion forces. The perfect cell's atoms moved by up to 0.02 Å, which gained 0.04 eV, and the defect's structures were given the same moves beforehand. The valence-band top and the gap of 1.15 eV are HSE06's by our DFT code for the crystal's own cell, whose atoms were relaxed likewise, but on a k-mesh and with its symmetry kept. That narrowed the gap by 0.01 eV.", "A charge of +2 isn't counted, since its last carriers may belong to the host, and stay near the defect only in so small a cell. But it may be a real state of the defect.", "At each structure's end our DFT code searched for a lower electronic state, with the net spin free. The atoms were held in that search, so it can miss a state that is lower only once they have moved. For the states that count it found none more than 0.03 eV lower.", "With r²SCAN+rVV10, VASP also relaxed the states that are stable or nearly so in a larger supercell, of 128 atoms whose images lie 16.1 Å apart, and corrected them likewise. That changed their energies by +0.07 eV at +3, +0.02 eV at +2 and +0.07 eV at +1. In that cell they and the perfect crystal were last relaxed with four k-points in place of one, which by itself changed their energies by up to 0.01 eV, except that a state with a trapped or a widely spread carrier kept one, and takes that change from a state without it. HSE06 wasn't run in that cell, and its energies at those charges are given the same changes. Any other charge takes the change of the nearest one that was repeated.", "As the Fermi level rises through the gap, the defect's charge seems to go from +2 to +1, then 0. (+2/+1) isn't settled, and came out 0.09 eV above the valence-band top and 1.05 eV below the conduction-band bottom. (+1/0) is shallow: no supercell had that charge, and a hydrogen-like model with a calculated band mass of 0.13 free-electron masses binds it by roughly 0.019 eV. No negative state was found to be stable in the gap.", "Counting from the valence-band top, the study from r²SCAN+rVV10's energies, in HSE06's gap of 1.16 eV on r²SCAN's structure, has (+1/0) shallow, about 0.019 eV from the conduction-band bottom by a hydrogen-like model.", "At a charge of +2, with one unpaired electron, it has 3 Se at 2.41 to 2.45 Å and 1 In at 2.67 Å, and one In atom has moved 3.6 Å away from it. At a charge of +1, it has 3 Se at 2.41 to 2.45 Å and 1 In at 2.67 Å, and one In atom has moved 3.6 Å away from it.", "At a charge of +3 it can rearrange, but the best such structure that was found misses being stable by 0.16 eV where it comes nearest: it has 4 Se at 2.39 to 2.43 Å.", "The defect's own relaxation in HSE06 gained 0.01 eV at +3, 0.01 eV at +2 and 0.01 eV at +1.", "No run was made at a charge of 0, so a deeper state there isn't ruled out. No run was made at a negative charge, since the search stops where PBEsol shows no level of the defect's own for more electrons, so such a state isn't ruled out. That near the valence-band top, and at so high a charge, (+2/+1) may not lie in the gap at all, given the error of the correction for the cell's size.", "A shallow level's depth isn't the hybrid's own, since the model takes the mass and permittivity that the study in r²SCAN used.", "At a charge of +2 and +1 it has in effect taken one In's site in the first supercell, so the atom without a site is the host's."], "on DD-RSH-CAM": ["Our DFT code then relaxed the perfect cell and three of the defect's structures in DD-RSH-CAM, on the same lattice but without dispersion forces. The perfect cell's atoms moved by up to 0.01 Å, which gained 0.04 eV, and the defect's structures were given the same moves beforehand. The valence-band top and the gap of 1.45 eV are DD-RSH-CAM's by our DFT code for the crystal's own cell, whose atoms were relaxed likewise, but on a k-mesh and with its symmetry kept. That narrowed the gap by 0.03 eV. DD-RSH-CAM's share of exact exchange falls from 100% at short range to 14% at long range, which is the inverse of the crystal's electronic permittivity, and is half way between at 0.4 Å.", "A charge of +2 isn't counted, since its last carriers may belong to the host, and stay near the defect only in so small a cell. But it may be a real state of the defect.", "At each structure's end our DFT code searched for a lower electronic state, with the net spin free. The atoms were held in that search, so it can miss a state that is lower only once they have moved. For the states that count it found none more than 0.03 eV lower.", "With r²SCAN+rVV10, VASP also relaxed the states that are stable or nearly so in a larger supercell, of 128 atoms whose images lie 16.1 Å apart, and corrected them likewise. That changed their energies by +0.07 eV at +3, +0.02 eV at +2 and +0.07 eV at +1. In that cell they and the perfect crystal were last relaxed with four k-points in place of one, which by itself changed their energies by up to 0.01 eV, except that a state with a trapped or a widely spread carrier kept one, and takes that change from a state without it. DD-RSH-CAM wasn't run in that cell, and its energies at those charges are given the same changes. Any other charge takes the change of the nearest one that was repeated.", "As the Fermi level rises through the gap, the defect's charge seems to go from +2 to +1, then 0. (+2/+1) isn't settled, and came out 0.27 eV above the valence-band top and 1.17 eV below the conduction-band bottom. (+1/0) is shallow: no supercell had that charge, and a hydrogen-like model with a calculated band mass of 0.13 free-electron masses binds it by roughly 0.019 eV. No negative state was found to be stable in the gap.", "Counting from the valence-band top, the study from r²SCAN+rVV10's energies, in HSE06's gap of 1.2 eV, has (+1/0) shallow, about 0.019 eV from the conduction-band bottom by a hydrogen-like model.", "At a charge of +2, with one unpaired electron, it has 3 Se at 2.41 to 2.45 Å and 1 In at 2.68 Å, and one In atom has moved 3.6 Å away from it. At a charge of +1, it has 3 Se at 2.41 to 2.45 Å and 1 In at 2.68 Å, and one In atom has moved 3.6 Å away from it.", "At a charge of +3 it can rearrange, but the best such structure that was found misses being stable by 0.06 eV where it comes nearest: it has 4 Se at 2.39 to 2.42 Å.", "The defect's own relaxation in DD-RSH-CAM gained 0.01 eV at +3, 0.01 eV at +2 and 0.01 eV at +1.", "The following capture's numbers are only for information, and aren't settled, since one of its two states isn't counted as stable. At a charge of +2 the defect can capture an electron from the conduction-band bottom, which frees 1.17 eV. The atoms then move, by 3.1 amu^½ Å in mass-weighted distance, and give 0.19 eV to phonons, so the emission peaks at 0.98 eV. Of that relaxation, 0.05 eV is the correction for the cell's size, mostly for the ions' polarisation beyond it. The motion and its forces are only those within the cell. By the forces that set off that motion, the phonons' mean energy is 19 meV, and so the Huang–Rhys factor is 10. That makes the band 0.14 eV wide at half its height in the cold, and 0.24 eV at 300 K. The two states' parabolas cross 1.2 eV up, which is the classical barrier to capture without light. Any error in DD-RSH-CAM's gap passes into these energies.", "No run was made at a charge of 0, so a deeper state there isn't ruled out. No run was made at a negative charge, since the search stops where PBEsol shows no level of the defect's own for more electrons, so such a state isn't ruled out. That near the valence-band top, and at so high a charge, (+2/+1) may not lie in the gap at all, given the error of the correction for the cell's size.", "A shallow level's depth isn't the hybrid's own, since the model takes the mass and permittivity that the study in r²SCAN used.", "At a charge of +2 and +1 it has in effect taken one In's site in the first supercell, so the atom without a site is the host's."]}, "run_times": ["HSE06 single point, with a search for lower states, in our DFT code (48 atoms): 268 s on 8 vCPUs (AMD EPYC).", "HSE06 relaxation, with a search for lower states, in our DFT code, 4 runs (48 to 49 atoms): 206 to 895 s each on 8 vCPUs (AMD EPYC, Intel Xeon).", "HSE06 band edges of the host in our DFT code (4 atoms): 7 s on 16 vCPUs (AMD EPYC).", "HSE06 relaxation of the host's own cell in our DFT code (4 atoms): 19 s on 8 vCPUs (Intel Xeon).", "HSE06 band edges of the host in our DFT code (4 atoms): 14 s on 8 vCPUs (Intel Xeon).", "DD-RSH-CAM single point, with a search for lower states, in our DFT code, 2 runs (48 to 49 atoms): 121 to 370 s each on 8 vCPUs (AMD EPYC).", "DD-RSH-CAM relaxation, with a search for lower states, in our DFT code, 4 runs (48 to 49 atoms): 273 to 802 s each on 8 vCPUs (AMD EPYC, Intel Xeon).", "DD-RSH-CAM band edges of the host in our DFT code (4 atoms): 10 s on 16 vCPUs (AMD EPYC).", "DD-RSH-CAM relaxation of the host's own cell in our DFT code (4 atoms): 23 s on 8 vCPUs (Intel Xeon).", "DD-RSH-CAM band edges of the host in our DFT code (4 atoms): 13 s on 8 vCPUs (AMD EPYC).", "HSE06 single point of a reference in our DFT code (1 atoms): 11 s on 8 vCPUs (AMD EPYC).", "r²SCAN+rVV10 single point, with a search for lower states, in our DFT code, 2 runs (48 to 49 atoms): 70 to 155 s each on 8 vCPUs (Intel Xeon).", "r²SCAN+rVV10 single point of a reference in our DFT code (1 atoms): 2 s on 8 vCPUs (AMD EPYC)."]}